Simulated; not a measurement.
{"formula": "Ca2IrCu3Ge4", "space_group": "P-4m2", "property": "Bader charges", "method": {"name": "r²SCAN, with Bader's analysis of the density", "program": "our DFT code", "known_error": "In our tests on over 100 crystals, our DFT code's and VASP's mean charges of an element differed by 0.01 e in the median, and by about 0.3 e at most, in perchlorates, where our DFT code's match a calculation with all the electrons."}, "notes": ["Sites are numbered by element in the order of the structure's list, and are given only where an element's atoms differ by 0.05 e or more.", "A Bader charge is not an oxidation state: in a salt it's usually smaller, and in an alloy it also counts how the atoms share the space.", "Our own script averages the atoms' charges, and gives any maximum of the density on a bond between two like atoms of a non-metal or metalloid to those atoms.", "Electrons between the atoms, as in an electride, count as an atom's unless the density has a maximum there.", "The values leave out spin–orbit coupling."], "structure": {"cell": {"a": 4.138, "c": 10.171}, "sites": [["Ca", "2g", 0, 0.5, 0.252], ["Ir", "1a", 0, 0, 0], ["Cu", "1b", 0.5, 0.5, 0], ["Cu", "2g", 0, 0.5, 0.6332], ["Ge", "1c", 0.5, 0.5, 0.5], ["Ge", "1d", 0, 0, 0.5], ["Ge", "2g", 0, 0.5, 0.8688]], "relaxed_in": "r²SCAN", "starting_structure": "a calculated one from the Alexandria database"}, "values": {"mean_charges_e": {"Ca": 1.42, "Ir": -1.06, "Cu": -0.24, "Ge": -0.26}, "charges_of_unlike_sites_e": {"Cu1": -0.01, "Cu2": -0.36, "Ge1": -0.32, "Ge2": -0.33, "Ge3": -0.2}, "mean_basin_volumes_Å3": {"Ca": 13.4, "Ir": 23.4, "Cu": 15.4, "Ge": 19.4}}, "ground_state": {"method": "r²SCAN", "program": "our DFT code", "energy_above_hull_meV_per_atom": 63, "magnetic_order": "none"}, "run_times": {"this_property": ["Our DFT code, r²SCAN single point with Bader charges (10 atoms, 486 k-points): 52 s on 4 vCPUs (AMD EPYC)."]}}